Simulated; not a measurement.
{"material": "amorphous Si₇₀Sr₂₁Al₉ oxynitride with 51% N", "family": "silicate glasses and oxynitrides", "design": {"base": "Si", "second": "Al", "second_percent": 9, "third": "Sr", "third_percent": 21, "fourth": null, "fourth_percent": 0, "nitrogen": 51}, "nominal_atomic_percent": {"Al": 3.77, "N": 29.67, "O": 28.5, "Si": 29.28, "Sr": 8.79}, "method": "One cell of this glass, which learned potentials quenched from the melt and DFT then relaxed. One cell's values scatter about the glass's. Springs kept the hot anions from pairing. So fast a quench leaves more disorder than a real glass has, and the composition may really crystallise or unmix. VASP then calculated the cells in r²SCAN+rVV10 at one k-point, without spin. A cell counts as relaxed if no force is over 0.15 eV/Å. A learned potential proposes how the ions follow a strain or a field, and directions in which it slides are pinned. That can leave one cell's modulus a fifth too high. The moduli are Voigt's averages, an upper bound. Neighbours are counted within 1.32 times the cation's usual distance to its three nearest anions, and their means are over the cations. The mean bond length averages each kind of bond's median. The formation energy is from the elements' crystals and molecules, whose runs had their own cutoff and k-meshes, with no correction. The electrons' responses are plain r²SCAN's. The spectrum is of independent electrons on a finer mesh, with the empty bands raised by HSE06's shift. Tauc's line is fitted where α is 30,000 to 200,000 per cm, and no gap is given where it ends well below the cells' lowest transitions. The index is at 633 nm, from ε∞ in a finite field, with that spectrum's dispersion.", "check_against_measurements": {"summary": "Against measurements on dense films and bulk glasses of oxides and oxynitrides, this method's mean error, and its root-mean-square error in a change, were: density 1% low and 5% (45 cases); Young's modulus 18% low and 21% (29 cases); index 1% high and 3% (34 cases); dielectric constant κ 3% low and 37% (76 cases); Tauc gap 13% low and 23% (31 cases, and 1 with no value). Over amorphous materials of all sorts, they were 1% high and 2% for 50 bond lengths, and 1% high and 13% for 53 coordination numbers. No formation energy or thermal conductivity was compared.", "properties": {"density": {"bar": "met", "least_change_taken_as_resolved": "12%"}, "Young's modulus": {"bar": "missed, with an error in a change of 21% (23% among films), against a bar of 11% and 64% for predicting no change", "least_change_taken_as_resolved": "26%"}, "refractive index": {"bar": "missed, with an error in a change of 4.1% among films, against a bar of 3.5% and 19% for predicting no change", "least_change_taken_as_resolved": "7%"}, "dielectric constant κ": {"bar": "missed, with an error in a change of 37% (45% among films), against a bar of 15% and 90% for predicting no change", "least_change_taken_as_resolved": "45%"}, "Tauc gap": {"bar": "missed, with an error in a change of 23%, against a bar of 9% and 39% for predicting no change", "least_change_taken_as_resolved": "26%"}, "mean bond length": {"bar": "missed, with an error in a change of 2.7% among films, against a bar of 2% and 22% for predicting no change", "least_change_taken_as_resolved": "4%"}, "mean coordination number": {"bar": "missed, with an error in a change of 13% (15% among films), against a bar of 10% and 69% for predicting no change", "least_change_taken_as_resolved": "17%"}}}, "atoms_in_the_cell": {"Al": 3, "N": 29, "O": 28, "Si": 29, "Sr": 9}, "density_g_per_cm3": 3.154, "youngs_modulus_gpa": 106.852, "mean_coordination": 4.537, "mean_bond_length_angstrom": 2.022, "formation_energy_ev_per_atom": -2.07, "static_dielectric_constant": 8.111, "refractive_index": 1.786, "tauc_gap_ev": 4.919, "bulk_modulus_gpa": 79.802, "shear_modulus_gpa": 41.842, "electronic_dielectric_constant": 3.113, "hse06_gap_between_levels_at_gamma_ev": 4.37, "failures": [], "structure_from_the_learned_potential": {"cubic_cell_side_angstrom": 11.028, "positions_angstrom": {"Al": [[9.315, 3.0, 6.658], [3.241, 5.155, 2.167], [10.055, 4.724, 4.03]], "N": [[6.822, 3.381, 10.577], [8.346, 5.916, 9.363], [6.399, 0.738, 1.123], [0.122, 6.058, 3.66], [10.118, 4.48, 5.882], [6.285, 5.296, 4.735], [3.611, 5.446, 3.921], [9.527, 8.822, 6.328], [6.643, 2.884, 3.254], [2.041, 11.013, 6.26], [1.877, 8.576, 7.637], [10.958, 2.862, 3.9], [3.316, 6.875, 1.389], [2.197, 11.006, 9.199], [2.974, 1.73, 0.079], [6.737, 1.415, 9.089], [4.324, 4.108, 0.963], [8.674, 3.179, 8.334], [8.84, 1.285, 10.939], [8.502, 2.115, 5.312], [6.347, 9.936, 9.962], [0.119, 2.205, 6.701], [6.372, 4.497, 7.911], [1.992, 3.683, 1.883], [1.932, 8.333, 10.443], [10.584, 4.261, 9.945], [6.319, 0.582, 4.125], [10.481, 0.189, 4.916], [8.796, 1.222, 2.752]], "O": [[4.215, 4.671, 6.369], [8.584, 4.829, 3.155], [3.906, 2.098, 8.432], [10.081, 10.356, 1.508], [6.24, 7.245, 8.05], [2.234, 4.256, 10.155], [0.031, 1.794, 1.299], [10.522, 8.547, 8.915], [5.978, 10.442, 7.315], [1.758, 4.379, 5.68], [0.15, 8.677, 4.243], [10.991, 10.743, 7.654], [0.795, 6.083, 0.417], [8.733, 9.517, 3.784], [8.48, 10.35, 8.329], [9.615, 7.823, 2.143], [3.537, 2.724, 4.682], [0.974, 6.316, 8.827], [6.089, 2.808, 6.018], [5.804, 5.833, 10.278], [1.059, 8.149, 1.956], [5.376, 7.351, 3.019], [6.621, 5.143, 1.714], [7.597, 9.329, 1.391], [3.426, 9.315, 2.787], [5.095, 9.021, 0.931], [4.66, 7.56, 5.462], [1.863, 1.077, 2.912]], "Si": [[5.817, 4.572, 0.342], [1.1, 7.991, 9.04], [6.356, 10.032, 0.561], [1.053, 2.402, 2.524], [6.713, 5.958, 8.851], [6.879, 2.05, 4.805], [1.83, 7.346, 0.743], [2.875, 3.38, 0.398], [0.918, 5.197, 10.057], [9.656, 1.553, 4.202], [0.484, 0.621, 6.214], [8.977, 9.325, 2.172], [9.937, 9.587, 4.898], [0.446, 3.454, 5.598], [6.985, 4.539, 3.237], [6.974, 3.1, 8.802], [7.042, 1.214, 2.69], [4.946, 6.444, 4.345], [0.002, 7.528, 3.024], [7.208, 1.639, 10.783], [3.158, 1.286, 9.525], [9.228, 4.579, 9.094], [3.292, 4.237, 5.08], [1.785, 10.251, 7.769], [9.638, 0.961, 1.304], [5.81, 4.424, 6.28], [4.28, 8.149, 2.078], [9.77, 9.527, 7.828], [6.862, 10.779, 8.627]], "Sr": [[4.339, 1.088, 6.384], [10.796, 1.786, 9.455], [2.669, 8.892, 4.964], [9.089, 5.784, 0.856], [4.148, 1.707, 2.618], [4.496, 8.299, 9.444], [1.759, 10.497, 1.064], [0.177, 6.685, 6.277], [6.805, 8.593, 6.062]]}}, "structure_relaxed_by_dft": {"cubic_cell_side_angstrom": 11.015, "positions_angstrom": {"Al": [[9.302, 3.007, 6.644], [3.244, 5.15, 2.161], [10.048, 4.725, 4.027]], "N": [[6.808, 3.382, 10.569], [8.356, 5.91, 9.346], [6.392, 0.738, 1.119], [0.131, 6.052, 3.657], [10.105, 4.486, 5.878], [6.288, 5.283, 4.737], [3.621, 5.429, 3.916], [9.498, 8.814, 6.309], [6.614, 2.874, 3.257], [2.037, 11.001, 6.262], [1.858, 8.565, 7.628], [10.945, 2.868, 3.895], [3.322, 6.871, 1.385], [2.136, 11.012, 9.204], [2.984, 1.719, 0.095], [6.732, 1.418, 9.078], [4.323, 4.118, 0.955], [8.668, 3.175, 8.317], [8.831, 1.298, 10.921], [8.489, 2.116, 5.307], [6.305, 9.922, 9.939], [0.123, 2.206, 6.691], [6.37, 4.5, 7.909], [1.999, 3.676, 1.88], [1.928, 8.327, 10.431], [10.574, 4.245, 9.942], [6.308, 0.574, 4.126], [10.467, 0.193, 4.904], [8.79, 1.228, 2.742]], "O": [[4.218, 4.667, 6.374], [8.582, 4.791, 3.147], [3.891, 2.078, 8.427], [10.072, 10.341, 1.485], [6.252, 7.25, 8.028], [2.24, 4.24, 10.135], [0.034, 1.794, 1.293], [10.499, 8.528, 8.901], [5.969, 10.451, 7.289], [1.756, 4.391, 5.684], [0.147, 8.674, 4.23], [10.962, 10.726, 7.633], [0.806, 6.067, 0.425], [8.718, 9.509, 3.761], [8.459, 10.337, 8.33], [9.607, 7.805, 2.125], [3.515, 2.718, 4.694], [0.972, 6.302, 8.822], [6.079, 2.798, 6.027], [5.818, 5.847, 10.264], [1.065, 8.148, 1.953], [5.384, 7.337, 3.021], [6.62, 5.14, 1.716], [7.587, 9.315, 1.371], [3.435, 9.307, 2.797], [5.088, 9.005, 0.931], [4.656, 7.544, 5.463], [1.852, 1.075, 2.919]], "Si": [[5.818, 4.581, 0.341], [1.093, 7.979, 9.032], [6.343, 10.022, 0.549], [1.05, 2.406, 2.524], [6.729, 5.963, 8.832], [6.866, 2.043, 4.811], [1.835, 7.338, 0.741], [2.884, 3.374, 0.396], [0.921, 5.181, 10.048], [9.646, 1.559, 4.195], [0.484, 0.625, 6.201], [8.966, 9.308, 2.151], [9.918, 9.581, 4.882], [0.446, 3.461, 5.6], [6.978, 4.527, 3.235], [6.969, 3.099, 8.796], [7.034, 1.208, 2.687], [4.951, 6.429, 4.345], [0.005, 7.522, 3.015], [7.194, 1.644, 10.773], [3.133, 1.278, 9.525], [9.237, 4.573, 9.066], [3.287, 4.24, 5.087], [1.77, 10.237, 7.765], [9.627, 0.96, 1.295], [5.814, 4.422, 6.283], [4.285, 8.135, 2.082], [9.742, 9.511, 7.815], [6.842, 10.77, 8.616]], "Sr": [[4.326, 1.074, 6.37], [10.783, 1.769, 9.436], [2.676, 8.883, 4.969], [9.076, 5.762, 0.854], [4.137, 1.712, 2.626], [4.505, 8.218, 9.476], [1.763, 10.485, 1.06], [0.171, 6.69, 6.28], [6.782, 8.62, 6.024]]}}, "run_times": ["melt and quench on the learned potential PET-MAD-S 1.6 (with VASP's single points, to correct its pressure), 6 runs (98 to 103 atoms): 5,888 to 8,820 s each on 4 vCPUs (AMD EPYC).", "r²SCAN+rVV10 relaxation in VASP, 6 runs (98 to 103 atoms): 323 to 2,345 s each on 16 vCPUs (AMD EPYC, Intel Xeon).", "r²SCAN response to a field in VASP, 4 runs (98 to 103 atoms): 818 to 1,138 s each on 16 vCPUs (AMD EPYC, Intel Xeon).", "r²SCAN+rVV10 force constants in VASP, 4 runs (98 to 103 atoms): 379 to 548 s each on 16 vCPUs (AMD EPYC).", "r²SCAN+rVV10 elastic constants in VASP, 6 runs (98 to 103 atoms): 486 to 1,141 s each on 16 vCPUs (AMD EPYC, Intel Xeon).", "HSE06 levels in VASP, 4 runs (98 to 103 atoms): 140 to 208 s each on 16 vCPUs (AMD EPYC, Intel Xeon).", "r²SCAN optical spectrum in VASP, 4 runs (98 to 103 atoms): 538 to 846 s each on 16 vCPUs (AMD EPYC, Intel Xeon)."]}